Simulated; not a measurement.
{"formula": "Fe9Rh3B4", "space_group": "Pm", "property": "plasma frequency and Fermi velocity", "method": {"name": "r²SCAN", "program": "The DFT code and BoltzTraP2 26.3.1", "known_error": "In our tests on 28 metals, its plasma frequencies missed the measured ones by 13% in the median and were mostly too high, most of all in the magnets Fe and FeSn, at 1.7 and 2.6 times the measured."}, "notes": ["BoltzTraP2 interpolated the bands from 905 irreducible k-points. The sums over the Fermi surface are at 300 K, without spin–orbit coupling. The plasma frequency is Drude's, unscreened. All electrons are taken to have one mean free path λ, which isn't calculated. Correlations that make electrons heavier are left out.", "These are the figures of the magnetic order that is given, and can change much with that order.", "The remaining notes are on the crystal's structure and ground state.", "r²SCAN puts the magnetic metals Cr, Fe and Co too low in energy beside many of their compounds, so one that has been made can seem unstable, most of all where that element is among its competing phases.", "r²SCAN can give a metal moments that are too large, or that the real one lacks, and can choose the wrong order."], "values": {"plasma_frequency_eV": 2.69, "rms_fermi_velocity_1e5_m_per_s": 2.4, "resistivity_times_mean_free_path_1e-16_ohm_m2": 20.9, "lowest_plasma_frequency_eV": 2.51, "highest_plasma_frequency_eV": 2.94, "resistivity_times_mean_free_path_along_best_axis_1e-16_ohm_m2": 18.7, "resistivity_times_mean_free_path_along_worst_axis_1e-16_ohm_m2": 24.5, "spin_polarisation_of_current_percent": 51}, "structure": {"cell": {"a": 4.45, "b": 6.923, "c": 5.457, "beta": 89.56}, "sites": [["Fe", "1a", 0, 0, 0], ["Fe", "2c", 0.0333, 0.3038, 0.7001], ["Fe", "2c", 0.2443, 0.3052, 0.1954], ["Fe", "2c", 0.5365, 0.187, 0.8499], ["Fe", "2c", 0.7474, 0.1922, 0.341], ["Rh", "1a", 0.2604, 0, 0.4958], ["Rh", "1b", 0.5107, 0.5, 0.5468], ["Rh", "1b", 0.7627, 0.5, 0.0484], ["B", "1a", 0.4601, 0, 0.1436], ["B", "1a", 0.8048, 0, 0.637], ["B", "1b", 0.3135, 0.5, 0.901], ["B", "1b", 0.966, 0.5, 0.4041]], "relaxed_in": "r²SCAN", "starting_structure": "a calculated one from the Materials Project"}, "ground_state": {"method": "r²SCAN", "program": "dft", "energy_above_hull_meV_per_atom": 62, "magnetic_order": "ferromagnetic"}, "notes_on_the_results": {"notes": ["The plasma frequency is 2.94 eV at 4° from a, 2.59 at 4° from the normal to the ab plane and 2.51 along b, with a root mean square of 2.69.", "The resistivity times λ is 18.7 × 10⁻¹⁶ Ω m² at 7° from a, 20.4 at 7° from the normal to the ab plane and 24.5 along b, with a harmonic mean of 20.9.", "The mean plasma frequency is 2.34 eV for the majority spin and 1.33 eV for the minority spin, which add in squares. In these sums the two spins have 0.11 and 0.39 states per eV and atom, with root-mean-square velocities of 4.48 and 1.34 × 10⁵ m/s. With one relaxation time, the current's spin polarisation is 51%, in favour of the majority spin."]}, "run_times": {"this_property": ["r²SCAN single point with band energies, 8 runs (16 atoms, 540 k-points, spin-polarised): from 76 s (bands at 302 k-points) to 1.9 min (bands at 175 k-points) on 16 vCPUs, summing to 13 min.", "BoltzTraP2, band interpolation and Boltzmann transport, 3 runs (16 atoms): from 5 s (16 bands, 129 irreducible k-points) to 10 s (17 bands, 905 irreducible k-points) on 4 vCPUs (Intel Xeon), summing to 21 s.", "Together these used 3.4 vCPU-hours."]}}